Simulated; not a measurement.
{"formula": "CeCuCd", "space_group": "P-62m", "property": "orbital make-up of the electronic states", "method": {"name": "r²SCAN, with Löwdin's projections of the states", "program": "our DFT code", "known_error": "In our tests on 61 crystals, our DFT code and VASP agreed within 0.05 eV on a centre and 1 point on a share nine times in ten, but another choice of orbitals often changes a share by 10 to 60% of itself, and typically moves a centre by 0.1 eV, or by 0.3 for an early metal's d and 0.7 for a metal's p."}, "notes": ["Our DFT code projects the states on free atoms' orbitals, made orthogonal by Löwdin's method, and our own script averages over energy, so counts and shares are approximate.", "A shell's centre is the mean energy of the middle 80% of its filled states, over all its element's atoms, and its marks are the means around their 10% and 90% points. Its count includes its share of the bonds, so a formally empty shell has one too.", "In our tests against measurement (in arXiv:1505.05245 and arXiv:2007.11150), r²SCAN put the d states of Zn and Cd 1.6 to 3.2 eV too high.", "Energies are from the Fermi level, and states are counted down to −12 eV, or −17 for Ce 5d and Cd 4d. A shell may have gaps between its marks, so its centre is a mean and needn't be a level. Weight in a distant band can pull a mark far out, and the centre too.", "Densities of states are of both spins, and are converged to about 5%, except beside narrow peaks and in dips. Those at the Fermi level are averaged over about 0.1 eV, so beside a steep edge they take in its tail.", "The rest of the states lies in shells that aren't named, such as most elements' outer s, or in no orbital, as between the atoms. Most metals' empty p shells aren't projected on, so their neighbours' counts and shares take in part of that weight.", "The d shell of Ce is wide enough to take in part of the neighbours' states, so its weight in the filled states and at the Fermi level can be too high.", "These states are calculated without spin–orbit coupling, which would split Ce 4f.", "The remaining notes are on the crystal's structure and ground state.", "r²SCAN leaves the 4f electron of trivalent Ce at the Fermi level, which can make an insulator a metal. A partly filled 4f shell has several states in r²SCAN, and a calculation can end in one that is up to 0.1 eV per atom above the lowest.", "r²SCAN can give a metal moments that are too large, or that the real one lacks, and can choose the wrong order."], "caution": "The crystal's structure or ground state is in some doubt; see the notes after the results.", "values": {"filled_shells": {"Ce 5d": {"electrons_per_atom": 2.5, "centre_eV": -1.88, "lower_mark_eV": -4.5, "upper_mark_eV": -0.2}, "Ce 4f": {"electrons_per_atom": 1.2, "centre_eV": -0.28, "lower_mark_eV": -1.2, "upper_mark_eV": -0.1}, "Cu 3d": {"electrons_per_atom": 9.7, "centre_eV": -3.19, "lower_mark_eV": -3.6, "upper_mark_eV": -2.8}, "Cd 4d": {"electrons_per_atom": 9.9, "centre_eV": -8.95, "lower_mark_eV": -9.2, "upper_mark_eV": -8.7}}, "states_at_the_fermi_level_per_eV_per_atom": 0.94, "mean_states_per_eV_per_atom_in_ranges_from_the_fermi_level": {"−1.5 to 0 eV": 0.75, "−0.3 to 0 eV": 1.53, "0 to 0.3 eV": 0.87, "0 to 1.5 eV": 1.73}, "shares_at_the_fermi_level_percent": {"Ce 5d": 41, "Ce 4f": 30, "Cu 3d": 2, "the rest": 27}, "states_at_the_fermi_level_per_eV_per_atom_of_its_element": {"Ce 5d": 1.15, "Ce 4f": 0.84, "Cu 3d": 0.068, "Cd 4d": 0.012}}, "structure": {"cell": {"a": 7.598, "c": 4.057}, "sites": [["Ce", "3f", 0.4163, 0, 0], ["Cu", "1a", 0, 0, 0], ["Cu", "2d", "1/3", "2/3", 0.5], ["Cd", "3g", 0.758, 0, 0.5]], "relaxed_in": "r²SCAN", "starting_structure": "a calculated one from the Materials Project"}, "ground_state": {"method": "r²SCAN", "program": "our DFT code", "energy_above_hull_meV_per_atom": 23, "magnetic_order": "ferromagnetic", "kind_of_order_is_decided_in_this_method": false}, "notes_on_the_results": {"notes": ["Within 1.5 eV of the Fermi level the density of states, per eV and atom and averaged over about 0.1 eV, is highest (5.08) at the upper end of that range. Within 1.5 eV of the Fermi level it is lowest (0.27) at −1.40 eV.", "The remaining notes are on the crystal's structure and ground state.", "Learned potentials relaxed some other structures of this formula and put them higher, and DFT didn't calculate them, so one may still be lower.", "The magnetic order is undecided, since the lowest states are too close to rank with confidence.", "The magnetic order is in doubt, since the runs that ranked the orders may have filled the orbitals differently."]}, "run_times": {"this_property": ["Our DFT code, r²SCAN single point with density of states (9 atoms, 324 k-points, 1,600-point k-mesh for the density of states, spin-polarised): 92 s on 16 vCPUs (AMD EPYC)."]}}